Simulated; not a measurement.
{"formula": "Be3Mn4Si3O12S", "space_group": "P-43n", "property": "relaxed structure and ground state", "method": {"name": "rVV10", "program": "VASP 6.6.1", "in_general": "The crystal is relaxed with density functional theory in VASP, a plane-wave PAW code, using rVV10, a nonlocal van der Waals functional, with spin. DFT starts from a learned potential's guess (PET-MAD or PET-OMat) where that lies near the starting structure, and from the starting structure too where the guess goes far. A few collinear magnetic orders are tried wherever a moment survives, and the relaxation keeps the starting symmetry unless such an order lowers it. All this is at 0 K, for perfectly ordered crystals, without zero-point energy, spin–orbit coupling or a Hubbard U. VASP gives the energies, forces and stresses, and our own optimiser moves the atoms and the cell, with the stress corrected for the finite cutoff.", "caveats": ["This functional's exchange is a GGA's, which makes a magnetic insulator's gap far too narrow, or closes it. In our test rev-vdW-DF2 gave NiCl₂ 1.0 eV, where HSE06 gave 4.2."]}, "notes": ["This functional's exchange is a GGA's, which makes a magnetic insulator's gap far too narrow, or closes it. In our test rev-vdW-DF2 gave NiCl₂ 1.0 eV, where HSE06 gave 4.2."], "values": {"volume_Å3_per_atom": 12.46, "density_g_per_cm3": 3.22, "formation_energy_eV_per_atom": -2.356, "band_gap_eV": 2.3, "least_direct_gap_eV": 2.34, "magnetic_order": "antiferromagnetic", "net_spin_moment_μB_per_formula_unit": 0.0, "largest_atomic_spin_moment_μB": 3.91}, "structure": {"cell": {"a": 8.306}, "sites": [["Be", "6c", 0.25, 0.5, 0], ["Mn", "8e", 0.1663, 0.1663, 0.1663], ["Si", "6d", 0.25, 0, 0.5], ["O", "24i", 0.0875, 0.3602, 0.6396], ["S", "2a", 0, 0, 0]], "relaxed_in": "rVV10", "starting_structure": "a calculated one from the Materials Project", "before_relaxation": {"space_group": "P-43n", "cell": {"a": 8.387}, "sites": [["Be", "6c", 0.25, 0.5, 0], ["Mn", "8e", 0.1713, 0.1713, 0.1713], ["Si", "6d", 0.25, 0, 0.5], ["O", "24i", 0.0818, 0.3583, 0.6416], ["S", "2a", 0, 0, 0]]}}, "notes_on_the_results": {"notes": ["Relaxed Be₃Mn₄Si₃O₁₂S: space group P-43n, 46 atoms in the primitive cell, 12.46 Å³ per atom, 3.22 g/cm³", "Neighbours: Be has 4 O at 1.65 Å [BeO₄ tetrahedron]. Mn has 3 O at 2.07 Å and 1 S at 2.39 Å [MnO₃S tetrahedron, angles 102 to 117°]. Si has 4 O at 1.65 Å [SiO₄ tetrahedron]. O has 1 Be at 1.65 Å, 1 Si at 1.65 Å and 1 Mn at 2.07 Å. S has 4 Mn at 2.39 Å. The shortest Be–Si distance is 2.94 Å, Be–Mn 3.17 Å, Mn–Si 3.17 Å and Mn–Mn 3.91 Å.", "Formation energy: −2.356 eV per atom, from hcp Be (space group P6_3/mmc), antiferromagnetic γ-Mn (space group I4/mmm, not its usual form), Si (space group Fd-3m), O₂ molecules and orthorhombic S₈ (space group Fddd).", "Magnetism: antiferromagnetic, with no net moment. Spins are opposed in 2/3 of the Mn–Mn pairs at 3.91 Å and in 2/3 at 4.59 Å. The spins form alternating (100) layers, 1.4 to 2.8 Å apart. The moments within atomic spheres, whose radii are about 0.4 of each atom's shortest bond and so grow with it, are Mn ±3.91, O ±0.04 μB. A doubled cell would be over our limit of 80 atoms, so spins that are one cell apart were parallel in every start.", "This is the lowest state found from four collinear starts. On the structure relaxed from parallel spins, rougher runs with fewer k-points give the states these energies in meV per Mn, by the share of Mn–Mn pairs that are opposed: this order (2/3 at 3.98 Å and 2/3 at 4.58 Å), −63; 2/3 at 3.98 Å and 1/3 at 4.58 Å, −61; none at 3.98 Å and all at 4.58 Å, −5.5; parallel, 0. With each relaxed and with the full k-points, this state lies 69 meV per Mn below parallel spins.", "This order strains the crystal by up to 0.2%, which is averaged out in the structure above.", "Band gap (rVV10): 2.30 eV, indirect, from M to Γ. The least direct gap is 2.34 eV, at Γ."]}, "run_times": {"this_calculation": ["The learned potential PET-OMat, first guess at the structure, which DFT may not use (46 atoms): 10 s on 4 vCPUs (Intel Xeon).", "VASP, rVV10 single point, 8 runs (46 atoms, spin-polarised): from 2.5 min (3×3×3 k-mesh, light settings) to 9.0 min (36 k-points) on 32 vCPUs, summing to 37 min.", "The learned potential PET-OMat, finite-difference Hessian to precondition DFT's relaxation, 2 runs (46 atoms): 8 to 11 s each on 4 vCPUs (Intel Xeon).", "VASP, rVV10 relaxation, 2 runs (46 atoms, 3×3×3 k-mesh, spin-polarised, 4 steps): 18 to 23 min each on 32 vCPUs.", "VASP, rVV10 single point with band energies (46 atoms, 36 k-points, bands at 110 k-points, spin-polarised): 66 min on 32 vCPUs (AMD EPYC).", "Together these used 77 vCPU-hours."]}}